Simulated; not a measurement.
{"formula": "Sc3Ir2Ga4", "space_group": "C2/m", "property": "relaxed structure and formation energy", "method": {"name": "r²SCAN", "program": "dft", "known_error": "On alloys and other crystals with few anions or none in our tests, it missed measured formation enthalpies by 0.05 eV per atom and volumes by 1.5% on average. Its competing phases and elements may have used any of our builds. Put on one zero, their energies agreed within 0.13 meV per atom in nine of ten, but about one magnetic run in fifty ended in another state."}, "notes": ["A learned potential took the relaxation's first steps, and DFT finished it. No distortion of lower symmetry was looked for, except any that an order of spins or orbitals brings, so the crystal may be unstable against one.", "The values with spin–orbit coupling rest on a further run, with no atom moved. All the others leave it out.", "The hull is built from a list of measured and predicted phases of these elements, in the same method. Most of those were relaxed by a learned potential and then loosely by DFT, which in a few left the potential's cell as it was.", "In our tests the cohesive energies of 22 transition metals missed by 0.4 eV per atom on average, and a compound carries its elements' errors in proportion.", "The states at the Fermi level are averaged over about 0.1 eV.", "A label such as Sc1 counts that element's sites, in the structure's order.", "The formation energy is relative to hcp Sc (ferromagnetic in r²SCAN, unlike the real metal; the moments lower that metal by about 40 meV per Sc atom), fcc Ir and α-Ga.", "Our list of phases has no other structure of this formula, so none was compared."], "structure": {"cell": {"a": 9.893, "b": 4.4, "c": 8.056, "beta": 119.12}, "sites": [["Sc", "2a", 0, 0, 0], ["Sc", "4i", 0.3325, 0, 0.339], ["Ir", "4i", 0.3944, 0, 0.7264], ["Ga", "4i", 0.0797, 0, 0.4087], ["Ga", "4i", 0.3132, 0, 0.9771]], "relaxed_in": "r²SCAN", "before_relaxation": {"source": "a calculated one from the Alexandria database", "space_group": "C2/m", "cell": {"a": 9.954, "b": 4.434, "c": 8.118, "beta": 119.42}, "sites": [["Sc", "2a", 0, 0, 0], ["Sc", "4i", 0.3326, 0, 0.3379], ["Ir", "4i", 0.3933, 0, 0.7254], ["Ga", "4i", 0.0787, 0, 0.4081], ["Ga", "4i", 0.3115, 0, 0.9753]]}}, "values": {"formation_energy_eV_per_atom": -0.866, "energy_above_hull_meV_per_atom": 33, "cohesive_energy_eV_per_atom": 5.05, "band_gap_eV": 0.0, "states_at_fermi_level_per_eV_per_atom": 0.43, "unenhanced_sommerfeld_coefficient_mJ_per_K2_per_mol_of_atoms": 1.02, "density_g_per_cm3": 8.65, "volume_Å3_per_atom": 17.02, "magnetic_order": "none", "formation_energy_with_spin_orbit_eV_per_atom": -0.863, "band_gap_with_spin_orbit_eV": 0.0, "states_at_fermi_level_with_spin_orbit_per_eV_per_atom": 0.43, "dimensions_of_bonding": 3, "is_polar": false, "nearest_neighbours_Å": {"Ir–Ga": 2.51, "Sc–Ga": 2.82}, "neighbours": {"Sc1": "8 Ga (4 at 2.82, 2 at 2.99 and 2 at 3.19 Å), 4 Ir at 2.92 Å and 2 Sc at 3.09 Å", "Sc2": "8 Ga at 2.82 to 3.14 Å, 4 Ir (1 at 2.87, 1 at 2.99 and 2 at 3.00 Å) and 2 Sc at 3.06 and 3.09 Å", "Ir": "5 Ga at 2.51 to 2.91 Å and 6 Sc at 2.87 to 3.00 Å", "Ga1": "3 Ir (2 at 2.52 and 1 at 2.91 Å), 1 Ga at 2.63 Å and 6 Sc at 2.82 to 3.13 Å", "Ga2": "2 Ir at 2.51 and 2.71 Å, 2 Ga at 2.64 Å and 6 Sc at 2.82 to 3.19 Å"}, "shortest_distances_of_other_pairs_Å": {"Ir–Ir": 3.85}, "lowest_mixture_of_other_formulas": [{"formula": "Sc6Ir5Ga7", "space_group": "P6_3/mcm", "share_of_atoms": 0.667, "formation_energy_eV_per_atom": -0.943, "structure_is_from": "OQMD"}, {"formula": "Sc3IrGa5", "space_group": "P-62m", "share_of_atoms": 0.333, "formation_energy_eV_per_atom": -0.812, "structure_is_by_analogy": true}], "energy_above_that_mixture_meV_per_atom": 33}, "notes_on_the_results": {"notes": ["The relaxed crystal is itself among the listed phases, one from Alexandria.", "No lower state came from starting with parallel or opposed spins."]}, "run_times": {"relaxation_and_ground_state": ["The learned potential PET-MAD, first guess at the structure, which DFT may not use (9 atoms): 10 s on 4 vCPUs (AMD EPYC).", "r²SCAN single point, 3 runs (9 atoms): from 11 s (72 k-points, spin-polarised) to 12 s (240 k-points, light settings) on 4 vCPUs (AMD EPYC), summing to 34 s.", "r²SCAN single point, 9 runs: from 9 s (9 atoms, 240 k-points, spin-polarised, light settings) to 17 s (18 atoms, 120 k-points, spin-polarised, light settings) on 16 vCPUs (AMD EPYC), summing to 1.9 min.", "r²SCAN relaxation (9 atoms, 240 k-points, 8 steps): 17 s on 16 vCPUs (AMD EPYC).", "r²SCAN single point with band energies (9 atoms, 288 k-points, bands at 414 k-points): 13 s on 16 vCPUs (AMD EPYC).", "r²SCAN single point with density of states (9 atoms, 120 k-points, 960-point k-mesh for the density of states): 11 s on 16 vCPUs (AMD EPYC).", "r²SCAN+SOC single point with density of states (9 atoms, 120 k-points, 960-point k-mesh for the density of states): 28 s on 16 vCPUs (AMD EPYC).", "Together these used 51 vCPU-minutes."]}}